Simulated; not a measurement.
{"formula": "BaSbO3", "space_group": "R-3", "property": "lattice thermal conductivity", "of": {"temperature_K": 300}, "method": {"name": "harmonic phonons by finite displacements in r²SCAN", "program": "Our DFT code for the forces and phonopy 4.13 for the interpolation, with our own scripts for the force constants and sums", "known_error": "In our tests of r²SCAN, 11 of 136 crystals with a measured structure had an imaginary mode, and in 7 crystals whose lowest mode was at 20i to 73i cm⁻¹, VASP's lay within 9 cm⁻¹ of it."}, "notes": ["Wavevectors q are in the reciprocal axes of the conventional cell.", "The values leave out spin–orbit coupling."], "caution": "Some of these results are doubtful; see the notes after them.", "values": {"conductivity_W_per_m_K": null}, "structure": {"cell": {"a": 6.007, "c": 14.652}, "sites": [["Ba", "6c", 0, 0, 0.2502], ["Sb", "3a", 0, 0, 0], ["Sb", "3b", 0, 0, 0.5], ["O", "18f", 0.0192, 0.4816, 0.2457]], "relaxed_in": "r²SCAN", "starting_structure": "a calculated one from the Open Quantum Materials Database"}, "ground_state": {"method": "r²SCAN", "program": "our DFT code", "energy_above_hull_meV_per_atom": 69, "magnetic_order": "none"}, "notes_on_the_results": {"notes": ["No conductivity was calculated, since the Boltzmann equation needs every phonon to be real.", "There are imaginary modes at 3 of the 4 wavevectors that were calculated. The lowest calculated mode is 97i cm⁻¹ at q = (0, 1/2, 1). It has 51% of its kinetic energy on O and 49% on Sb. O moves furthest. So the crystal would distort at 0 K, unless zero-point motion prevents it. Heat can make such a structure stable, which harmonic phonons can't show.", "The remaining notes are on the crystal's structure and ground state.", "At its size, the gap in r²SCAN is typically 20 to 40% too narrow, by our tests, and can be under half the real one."]}, "run_times": {"this_property": ["Our DFT code, r²SCAN single point (10 atoms, 6×6×6 k-mesh): 15 s on 4 vCPUs (AMD EPYC).", "Our DFT code, r²SCAN single point, 50 runs: from 9 s (10 atoms, 6×6×6 k-mesh) to 19 s (20 atoms, 108 k-points) on 16 vCPUs, summing to 12 min.", "Our DFT code, r²SCAN DFPT permittivity and Born charges with their ground state (10 atoms, 98 k-points, further k-points of its own for the field's response): 27 s on 16 vCPUs (AMD EPYC).", "phonopy, phonon spectrum and thermal properties from given force constants (10 atoms): 2 s on 4 vCPUs (AMD EPYC).", "phonopy, phonon density of states from given force constants (10 atoms): 2 s on 4 vCPUs (AMD EPYC).", "Together these used 3.4 vCPU-hours."]}}